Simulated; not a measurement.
{"title": "On bare CaO(100), one Ca atom takes 2 Cl and then 1 CO", "sort": "ligand addition", "process": "A model of a step in thermal atomic layer etching. Materials and reagents are varied systematically, so this pair needn't be a known or workable etch.", "surface": "bare CaO(100). The reacting atom is one of the top Ca atoms, chosen for its low coordination. It starts with 5 O as neighbours.", "notation": "Each energy is that of its equation's right side less the left, so it's negative where energy is released. What isn't in square brackets is a gas.", "series": [{"series": "On oxides, a metal atom takes 2 Cl and then 1 CO", "what_changes": "the surface", "here": "bare CaO(100)"}, {"series": "On the (100) face of a rock-salt oxide, a metal atom takes 2 Cl and then 1 CO", "what_changes": "the compound", "here": "CaO"}, {"series": "On bare CaO(100), one Ca atom takes 2 Cl and then 1 of a neutral base", "what_changes": "the ligand", "here": "CO"}, {"series": "On bare CaO(100), one Ca atom takes 2 Cl and then one CO after another", "what_changes": "their number", "here": 1}], "method": {"slab": "The slab was cut from the crystal, at r²SCAN+rVV10's lattice, as a stoichiometric and nonpolar one whose ending the learned potential PET-MAD chose. Both its sides were relaxed in r²SCAN+rVV10 before its lowest atoms were held. For this record DFT relaxed all but the 24 held atoms of the slab's 96 (Ca₄₈O₄₈), in a periodic cell of 12.19 by 12.19 Å at 67° (1.37 nm²) that is 27.5 Å high.", "dft": "Plane-wave PAW DFT in our DFT code, with a cutoff of 570 eV (around which the plane waves fade out), the Γ point alone, Gaussian smearing of 0.02 eV and a dipole correction. Each gas is one molecule in a box, at the same cutoff. Structures were converged on r²SCAN+rVV10's own forces, to 0.03 eV/Å unless a doubt says otherwise, by our optimiser, in which a learned potential only chooses the next point. Each energy is then a single point with a search for lower electronic states, magnetic ones included. The values in HSE06-D3(BJ), rev-vdW-DF2, RPBE and ωB97M-V are such single points on r²SCAN+rVV10's structures, and not those methods' own minima or saddles. RPBE has no dispersion term, so can put a state that dispersion binds, as it does a large adsorbed molecule, far too high.", "search": "Each changed surface was searched with the potential PET-MAD-S 1.6, learned from r²SCAN without spin, with D3(BJ) added, in 480 to 720 relaxations from random starts, short hot dynamics, ligands placed anew, hops of anions and hops of protons. Only forms in which every ligand is whole and bonded to the reacting atom, and no other metal atom has moved by over 1.6 Å, were counted. Those counts include a deeper search, from new starts and with more moves of anions, for the surface with 2 Cl on its Ca atom and 2 H on its O atoms and the surface without its Ca atom and with 2 H in its place. Some of its starts had the Cl and OH where other ligands' searches had put them. The vacancy was also searched without the limit on moves, which gained 0.1 eV at most. Molecules' shapes and spins were searched with the learned potential OrbMol-v2. DFT relaxed the lowest one or few of each, and its own lowest is given. A lower form may exist.", "crystal": "The bulk crystal is CaO in the space group Fm-3m, relaxed in r²SCAN+rVV10, with a 8×8×8 mesh of k-points."}, "known_errors": ["This sort of step hasn't been checked against measurements on surfaces.", "A search with twice the effort and another seed led DFT to a form of one of the changed surfaces over 0.1 eV lower in 11 of 46 repeated cases (by up to 1.33 eV). Those repeats were made without any deeper search. On halides, slabs with 1.5 to 2.1 times the atoms changed 12 cases' energies by 0.076 eV on average (2.1% of their mean size), and by at most 0.22. VASP, on the same structures and where it found the same total moments, changed 26 cases' energies by 0.035 eV on average (1.3% of their mean size), and by at most 0.18. A finer k-mesh changed 24 cases' energies by 0.007 eV on average (0.2% of their mean size), and by at most 0.08.", "With two or more ligands on the atom, one search alone can miss a far lower form. ", "Molecules and crystals passed our check of the changes between like cases, against measured or tabulated enthalpies, which include the vibrations that these energies lack. r²SCAN+rVV10's mean errors, with their shares of the enthalpies' mean size, were 0.17 eV (5%) for 19 sublimations of halides, 0.10 eV (9%) for 13 gaseous dimers and adducts, 0.31 eV (33%) for 9 gas reactions that each exchange two to four F for Cl (half of it from InF₃ alone) and 0.33 eV (35%) for 4 reactions that form gaseous acetylacetonates. In the first two groups its values mostly lie above the enthalpies. On r²SCAN+rVV10's structures the four shares were 4, 8, 50 and 52% in HSE06-D3(BJ); 11, 10, 39 and 46% in rev-vdW-DF2; 43, 42, 41 and 53% in RPBE; 4, 5, 35 and 24% in ωB97M-V.", "Energies are electronic ones, extrapolated to no smearing, with no zero-point, thermal or entropy terms and no spin–orbit coupling. They hold for this slab and coverage, and the slab's size wasn't varied for this case.", "These are differences between minima. No barrier was calculated, nor any decomposition of the ligands, and each gas is the one written molecule, though some would condense or form larger ones."], "values": [{"quantity": "energy of the whole removal from this site", "definition": "[the starting surface] + 2 HCl + CO → [the surface without its Ca atom and with 2 H in its place] + CaCl₂(CO)", "eV": {"r²SCAN+rVV10": -0.26, "HSE06-D3(BJ)": -0.07, "rev-vdW-DF2": -0.14, "RPBE": -0.58, "ωB97M-V": -0.15}, "agreement": "The 4 methods with dispersion agree on the sign, and span 0.19 eV, or 73% of r²SCAN+rVV10's value. RPBE, without dispersion, has the same sign as r²SCAN+rVV10."}, {"quantity": "energy of the whole removal from the bulk crystal", "definition": "[one Ca atom's share of the bulk crystal] + 2 HCl + CO → CaCl₂(CO) + H₂O", "eV": {"r²SCAN+rVV10": 0.55, "HSE06-D3(BJ)": 0.66, "rev-vdW-DF2": 0.54, "RPBE": -0.2, "ωB97M-V": 0.56}, "agreement": "The 4 methods with dispersion agree on the sign, and span 0.12 eV, or 22% of r²SCAN+rVV10's value. RPBE, without dispersion, has the opposite sign to r²SCAN+rVV10."}], "notes": ["DFT gave no minimum for the Ca atom with 2 Cl and 1 CO on it. As it relaxed the proposed forms, a ligand was no longer bonded to the reacting atom. So the values that need it aren't given.", "In the search for the surface with 2 Cl on its Ca atom and 2 H on its O atoms, the learned potential met a form 0.14 eV below its own lowest, in which a ligand was no longer bonded to the reacting atom, and which DFT didn't calculate. That form was passed over, so the state may be metastable."], "states": {"about": "All of these are r²SCAN+rVV10's, unless a key names another method. An atom's number is its place in the cell, and a bonded neighbour is any atom within about 1.3 times the sum of the covalent radii. A slab's gap and edges are those of the whole thin slab at its k-points, surface states and underside included, so they aren't the material's own. Where a molecule has no bound empty level, its LUMO is a state of its box. The dipole is the whole cell's, and is positive where its positive end is on top. Numbers differ from state to state. Positions are those of the reacting atom, its ligands and their bonded neighbours, or of the atoms around a vacancy, with the vacuum along +z.", "each": [{"state": "the starting surface", "formula": "Ca₄₈O₄₈", "bonded_neighbours_Å": {"Ca41": "O55 2.35, O77 2.39, O81 2.39, O76 2.39, O79 2.39"}, "bonds_that_tie_it_to_the_surface_Å": {"Ca41": [2.35, 2.39, 2.39, 2.39, 2.39]}, "bader_charges_e": {"Ca41": 1.54}, "gap_eV": {"r²SCAN+rVV10": 3.33, "HSE06-D3(BJ)": 4.01}, "band_edges_from_the_vacuum_eV": {"r²SCAN+rVV10": {"highest_filled": -4.25, "lowest_empty": -0.92}, "HSE06-D3(BJ)": {"highest_filled": -4.85, "lowest_empty": -0.83}}, "dipole_e_Å": 0.01, "positions_Å": "Ca41 8.44 5.63 13.12; O55 8.44 5.63 10.77; O76 10.78 5.16 13.09; O77 8.91 7.97 13.09; O79 7.97 3.28 13.09; O81 6.09 6.09 13.09"}, {"state": "the surface with 2 Cl on its Ca atom and 2 H on its O atoms", "formula": "Ca₄₈H₂O₄₈Cl₂", "other_starts_relaxed_by_dft_lie_higher_by_eV": [0.13, 0.16, 0.16], "bonded_neighbours_Å": {"Ca41": "O81 2.30, O79 2.30, O77 2.64, O76 2.64, O55 2.66, H98 2.56, H100 2.56, Cl99 3.03, Cl97 3.04", "H98": "O77 0.99, Ca44 2.51, Ca41 2.56", "H100": "O76 0.99, Ca42 2.51, Ca41 2.56"}, "bonds_that_tie_it_to_the_surface_Å": {"Ca41": [2.3, 2.3, 2.64, 2.64, 2.66]}, "ligands'_bonds_to_metal_atoms_Å": ["Cl: Cl97–Ca41 3.04, Cl97–Ca44 2.78", "Cl: Cl99–Ca41 3.03, Cl99–Ca42 2.79"], "rise_from_its_starting_place_Å": 0.32, "bader_charges_e": {"Ca41": 1.57, "Cl97": -0.81, "Cl99": -0.81, "sum over the ligands": -1.62}, "gap_eV": {"r²SCAN+rVV10": 3.4, "HSE06-D3(BJ)": 4.09}, "dipole_e_Å": -1.22}, {"state": "CO", "formula": "CO", "bader_charges_e": {"C1": 1.21}}, {"state": "the surface without its Ca atom and with 2 H in its place", "formula": "Ca₄₇H₂O₄₈", "other_starts_relaxed_by_dft_lie_higher_by_eV": [0.13, 0.38], "bonded_neighbours_Å": {"H96": "O75 0.97", "H97": "O80 0.97", "O75": "H96 0.97, Ca38 2.39, Ca21 2.46, Ca40 2.49, Ca41 2.49", "O80": "H97 0.97, Ca44 2.39, Ca30 2.46, Ca45 2.49, Ca43 2.49", "O54": "Ca22 2.27, Ca30 2.33, Ca21 2.33, Ca20 2.35, Ca24 2.35", "O76": "Ca39 2.24, Ca20 2.30, Ca43 2.32, Ca40 2.32", "O78": "Ca42 2.24, Ca24 2.30, Ca41 2.32, Ca45 2.32"}, "gap_eV": {"r²SCAN+rVV10": 3.33, "HSE06-D3(BJ)": 4.01}, "dipole_e_Å": 0.01, "positions_Å": "O54 8.44 5.63 10.60; O75 10.83 5.14 13.19; O76 8.94 8.16 13.10; O78 7.93 3.09 13.10; O80 6.04 6.11 13.19; H96 9.90 5.32 13.38; H97 6.97 5.93 13.38"}, {"state": "CaCl₂(CO)", "formula": "CaCOCl₂", "bonded_neighbours_Å": {"Ca1": "Cl2 2.47, Cl3 2.47, C4 2.67"}, "bader_charges_e": {"Ca1": 1.61, "Cl2": -0.81, "Cl3": -0.81, "C4": 1.16}, "homo_lumo_gap_eV": {"r²SCAN+rVV10": 3.6, "HSE06-D3(BJ)": 4.71}, "positions_Å": "Ca1 7.92 7.90 9.32; Cl2 6.63 9.40 10.80; Cl3 9.34 6.36 8.00; C4 7.05 9.15 7.13; O5 6.70 9.68 6.21"}, {"state": "HCl", "formula": "HCl", "bonded_neighbours_Å": {"H1": "Cl2 1.28"}, "bader_charges_e": {"H1": 0.29, "Cl2": -0.29}}, {"state": "H₂O", "formula": "H₂O", "bonded_neighbours_Å": {"H1": "O2 0.96"}, "bader_charges_e": {"H1": 0.57, "O2": -1.14}}]}, "run_times": ["r²SCAN+rVV10 relaxation in our DFT code, with the learned potential PET-MAD choosing the steps, 12 runs (96 to 102 atoms): 32 to 78 s each on 16 vCPUs (AMD EPYC, Intel Xeon).", "r²SCAN+rVV10 single point in our DFT code, with a search for lower electronic states, 12 runs (96 to 102 atoms): 50 to 105 s each on 16 vCPUs (AMD EPYC, Intel Xeon).", "search for low forms with the learned potential PET-MAD and D3(BJ), 19 runs (97 to 124 atoms): 563 to 3,334 s each on 16 vCPUs (AMD EPYC, Intel Xeon).", "search for low forms with the learned potential PET-MAD and D3(BJ) (96 atoms): 1,881 s on 32 vCPUs (AMD EPYC).", "rev-vdW-DF2 single point in our DFT code, with a search for lower electronic states, 4 runs (96 to 100 atoms): 40 to 60 s each on 16 vCPUs (AMD EPYC).", "RPBE single point in our DFT code, with a search for lower electronic states, 4 runs (96 to 100 atoms): 28 to 58 s each on 16 vCPUs (AMD EPYC, Intel Xeon).", "HSE06-D3(BJ) single point in our DFT code, with a search for lower electronic states, 3 runs (96 to 97 atoms): 18 to 23 s each on one H200.", "ωB97M-V single point in our DFT code, with a search for lower electronic states, 2 runs (96 to 97 atoms): 26 s each on one H200.", "HSE06-D3(BJ) single point in our DFT code, with a search for lower electronic states (100 atoms): 19 s on one H100.", "ωB97M-V single point in our DFT code, with a search for lower electronic states, 2 runs (97 to 100 atoms): 29 to 33 s each on one H100.", "search for a molecule's low forms with the learned potential OrbMol-v2, 4 runs (2 to 5 atoms): 7 to 16 s each on 8 vCPUs (AMD EPYC).", "r²SCAN+rVV10 relaxation of a molecule in our DFT code, with the learned potential OrbMol-v2 choosing the steps, 4 runs (2 to 5 atoms): 11 to 41 s each on 16 vCPUs (AMD EPYC, Intel Xeon).", "r²SCAN+rVV10 single point of a molecule in our DFT code, with a search for lower electronic states, 4 runs (2 to 5 atoms): 32 to 38 s each on 8 vCPUs (AMD EPYC).", "rev-vdW-DF2 single point of a molecule in our DFT code, with a search for lower electronic states, 4 runs (2 to 5 atoms): 18 to 34 s each on 8 vCPUs (AMD EPYC).", "RPBE single point of a molecule in our DFT code, with a search for lower electronic states, 4 runs (2 to 5 atoms): 9 to 18 s each on 8 vCPUs (AMD EPYC).", "HSE06-D3(BJ) single point of a molecule in our DFT code, with a search for lower electronic states, 3 runs (2 to 3 atoms): 17 to 20 s each on 8 vCPUs (AMD EPYC).", "ωB97M-V single point of a molecule in our DFT code, with a search for lower electronic states, 3 runs (2 to 3 atoms): 60 to 92 s each on 8 vCPUs (AMD EPYC).", "HSE06-D3(BJ) single point of a molecule in our DFT code, with a search for lower electronic states (5 atoms): 12 s on one H100.", "ωB97M-V single point of a molecule in our DFT code, with a search for lower electronic states (5 atoms): 18 s on one H100.", "r²SCAN+rVV10 single point of the bulk crystal in our DFT code, with a search for lower electronic states (2 atoms): 4 s on 16 vCPUs (AMD EPYC).", "rev-vdW-DF2 single point of the bulk crystal in our DFT code, with a search for lower electronic states (2 atoms): 3 s on 16 vCPUs (AMD EPYC).", "RPBE single point of the bulk crystal in our DFT code, with a search for lower electronic states (2 atoms): 3 s on 16 vCPUs (AMD EPYC).", "HSE06-D3(BJ) single point of the bulk crystal in our DFT code, with a search for lower electronic states (2 atoms): 15 s on one H200.", "ωB97M-V single point of the bulk crystal in our DFT code, with a search for lower electronic states (2 atoms): 13 s on one H200."]}